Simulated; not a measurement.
{"formula": "BiZn2SbO6", "space_group": "R3", "property": "second-order optical susceptibility", "method": {"name": "r²SCAN perturbation theory to third order, for the electrons at low frequency with the ions held", "program": "The DFT code, with our own scripts for the figures over directions", "known_error": "In our tests on 17 crystals with gaps over 1.5 eV in r²SCAN, a main entry was typically 15% from the one measured with infrared light and at worst 3 times it, in NaNO₂, and small entries were far rougher."}, "notes": ["The response has local fields but no excitons, and keeps r²SCAN's own gap, which is about 3.2 eV on its k-mesh, though a mesh can miss the band edges.", "d is half of χ⁽²⁾, in Voigt's notation with x along a and z along c. Symmetry, and Kleinman's at low frequency, gives the entries that aren't listed, and all change sign in the inverted crystal.", "A powder's d is Kurtz and Perry's root mean square over orientations, which ignores phase matching. The largest d is a size, without its sign.", "Miller's ratio is the powder's d over the cube of the mean linear susceptibility.", "r²SCAN can make the gap of an oxide of Zn far too narrow and the electrons' response too large, as in our tests it made ZnO's d₃₃ three times what Zu et al. (arXiv:2304.14532) measured.", "Where a cation has a lone pair, as Pb, Bi and Sn can, r²SCAN can greatly overstate the polar distortion, as it did in PbTiO₃ and Sn₂P₂S₆.", "The tests that give the known error had no compound of Bi.", "The values leave out spin–orbit coupling.", "The remaining notes are on the crystal's structure and ground state.", "With spin–orbit coupling a gap in r²SCAN is usually too narrow, so it needn't be nearer the real one than the gap without."], "values": {"powder_d_pm_per_V": 4.49, "largest_d_with_pump_and_harmonic_polarised_alike_pm_per_V": 9.37, "light_polarised_for_that_d": "along c", "d_pm_per_V": {"d33": 9.37, "d31": 1.21, "d11": -0.13, "d22": 0.12}, "refractive_indices_for_light_polarised": {"across c": 2.135, "along c": 2.16}, "miller_ratio_pm_per_V": 0.097}, "structure": {"cell": {"a": 5.329, "c": 16.085}, "sites": [["Bi", "3a", 0, 0, 0], ["Zn", "3a", 0, 0, 0.2034], ["Zn", "3a", 0, 0, 0.79], ["Sb", "3a", 0, 0, 0.5177], ["O", "9b", 0.0012, 0.6907, 0.5876], ["O", "9b", 0.0294, 0.3424, 0.1171]], "relaxed_in": "r²SCAN", "starting_structure": "a calculated one from the Alexandria database"}, "ground_state": {"method": "r²SCAN", "program": "dft", "energy_above_hull_meV_per_atom": 60, "magnetic_order": "none"}, "notes_on_the_results": {"notes": ["The remaining notes are on the crystal's structure and ground state.", "Without spin–orbit coupling, a wide gap in r²SCAN of an oxide of Bi is typically within about 10% of the measured edge of absorption."]}, "run_times": {"this_property": ["r²SCAN DFPT Raman tensors and χ⁽²⁾ with their ground state (10 atoms, 3×3×3 k-mesh, 4×4×4 k-mesh for the density and further k-points of its own for the field's response): 76 s on 16 vCPUs (Intel Xeon)."]}}